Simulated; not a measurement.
{"formula": "CoCu3Al4", "space_group": "P4/mmm", "property": "relaxed structure and formation energy", "method": {"name": "r²SCAN", "program": "dft", "known_error": "On magnetic metals in our tests, it missed measured formation enthalpies by 0.08 eV per atom and volumes by 2% on average. Its competing phases and elements may have used any of our builds. Put on one zero, their energies agreed within 0.13 meV per atom in nine of ten, but about one magnetic run in fifty ended in another state."}, "notes": ["A learned potential took the relaxation's first steps, and DFT finished it. No distortion of lower symmetry was looked for, except any that an order of spins or orbitals brings, so the crystal may be unstable against one.", "The hull is built from a list of measured and predicted phases of these elements, in the same method. Most of those were relaxed by a learned potential and then loosely by DFT, which in a few left the potential's cell as it was.", "In our tests the cohesive energies of 22 transition metals missed by 0.4 eV per atom on average, and a compound carries its elements' errors in proportion.", "The states at the Fermi level are averaged over about 0.1 eV.", "A label such as Cu1 counts that element's sites, in the structure's order.", "The formation energy is relative to ferromagnetic fcc Co (lower in r²SCAN than its usual form), fcc Cu and fcc Al.", "Our list of phases has no other structure of this formula, so none was compared.", "r²SCAN puts the magnetic metals Cr, Fe and Co too low in energy beside many of their compounds, so one that has been made can seem unstable, most of all where that element is among its competing phases. In our tests, the formation energies of CoSb, Co₂P, Zr₂Co, HfCo₂, FeGe, FeSi and Cr₃Si lay about 0.1 to 0.2 eV per atom above measured ones, but those of Pt's alloys with Cr or Fe (CrPt₃, FePt, FePt₃ and Fe₃Pt) lay about as far below.", "r²SCAN can give a metal moments that are too large, or that the real one lacks, and can choose the wrong order."], "values": {"formation_energy_eV_per_atom": -0.301, "energy_above_hull_meV_per_atom": 21, "cohesive_energy_eV_per_atom": 4.15, "band_gap_eV": 0.0, "states_at_fermi_level_per_eV_per_atom": 0.16, "unenhanced_sommerfeld_coefficient_mJ_per_K2_per_mol_of_atoms": 0.39, "density_g_per_cm3": 5.93, "volume_Å3_per_atom": 12.52, "magnetic_order": "antiferromagnetic", "kind_of_order_is_decided_in_this_method": true, "net_moment_μB_per_formula_unit": 0.0, "dimensions_of_bonding": 3, "is_polar": false, "nearest_neighbours_Å": {"Co–Al": 2.46, "Cu–Al": 2.54}, "neighbours": {"Co": "8 Al at 2.46 Å and 2 Cu at 2.88 Å", "Cu1": "8 Al at 2.56 Å and 4 Cu at 2.91 Å", "Cu2": "8 Al (4 at 2.54 and 4 at 2.57 Å), 1 Co at 2.88 Å and 4 Cu at 2.91 Å", "Al1": "4 Co at 2.46 Å, 4 Cu at 2.57 Å and 5 Al (1 at 2.70 and 4 at 2.91 Å)", "Al2": "8 Cu (4 at 2.54 and 4 at 2.56 Å) and 4 Al at 2.91 Å"}, "shortest_distances_of_other_pairs_Å": {"Co–Co": 2.91}, "lowest_mixture_of_other_formulas": [{"formula": "CoCuAl3", "space_group": "P3m1", "share_of_atoms": 0.592, "formation_energy_eV_per_atom": -0.378, "structure_is_from": "our own calculations"}, {"formula": "Cu9Al4", "space_group": "P-43m", "share_of_atoms": 0.342, "formation_energy_eV_per_atom": -0.23, "structure_is_from": "the Materials Project"}, {"formula": "CoCu3Al6", "space_group": "P3m1", "share_of_atoms": 0.066, "formation_energy_eV_per_atom": -0.311, "structure_is_from": "the Materials Project"}], "energy_above_that_mixture_meV_per_atom": 21}, "structure": {"cell": {"a": 2.915, "c": 11.791}, "sites": [["Co", "1a", 0, 0, 0], ["Cu", "1b", 0, 0, 0.5], ["Cu", "2g", 0, 0, 0.2444], ["Al", "2h", 0.5, 0.5, 0.1145], ["Al", "2h", 0.5, 0.5, 0.3708]], "relaxed_in": "r²SCAN", "before_relaxation": {"source": "a calculated one from the Alexandria database", "space_group": "P4/mmm", "cell": {"a": 2.949, "c": 11.842}, "sites": [["Co", "1a", 0, 0, 0], ["Cu", "1b", 0, 0, 0.5], ["Cu", "2g", 0, 0, 0.2449], ["Al", "2h", 0.5, 0.5, 0.1145], ["Al", "2h", 0.5, 0.5, 0.372]]}}, "notes_on_the_results": {"notes": ["The relaxed crystal is itself among the listed phases, one from Alexandria."]}, "run_times": {"relaxation_and_ground_state": ["The learned potential PET-OMat, first guess at the structure, which DFT may not use (8 atoms): 7 s on 4 vCPUs (Intel Xeon).", "r²SCAN single point, 15 runs: from 4 s (8 atoms, 288 k-points, light settings) to 77 s (32 atoms, 108 k-points, spin-polarised, light settings) on 4 vCPUs, summing to 7.4 min.", "r²SCAN single point (16 atoms, 576 k-points, spin-polarised): 12 s on 16 vCPUs (AMD EPYC).", "r²SCAN relaxation, 4 runs (spin-polarised): from 23 s (8 atoms, 507 k-points, 8 steps) to 73 s (16 atoms, 576 k-points, 6 steps) on 4 vCPUs, summing to 2.8 min.", "r²SCAN relaxation (8 atoms, 1,152 k-points, spin-polarised, 5 steps): 14 s on 16 vCPUs (AMD EPYC).", "r²SCAN single point, 2 runs (16 atoms, 144 k-points, spin-polarised, light settings): 51 to 86 s each on 4 vCPUs (Intel Xeon).", "r²SCAN single point with band energies (16 atoms, 576 k-points, bands at 126 k-points, spin-polarised): 65 s on 4 vCPUs (Intel Xeon 6975P-C).", "Together these used 62 vCPU-minutes."]}}